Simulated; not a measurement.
{"formula": "CaMg4Au5", "space_group": "P4/mmm", "property": "plasma frequency and Fermi velocity", "method": {"name": "r²SCAN", "program": "The DFT code and BoltzTraP2 26.3.1", "known_error": "In our tests on 28 metals, its plasma frequencies missed the measured ones by 13% in the median and were mostly too high, most of all in the magnets Fe and FeSn, at 1.7 and 2.6 times the measured."}, "notes": ["BoltzTraP2 interpolated the bands from 1810 irreducible k-points. The sums over the Fermi surface are at 300 K, without spin–orbit coupling. The plasma frequency is Drude's, unscreened. All electrons are taken to have one mean free path λ, which isn't calculated. Correlations that make electrons heavier are left out."], "values": {"plasma_frequency_eV": 7.31, "rms_fermi_velocity_1e5_m_per_s": 10.9, "resistivity_times_mean_free_path_1e-16_ohm_m2": 10.6, "lowest_plasma_frequency_eV": 5.81, "highest_plasma_frequency_eV": 7.95, "resistivity_times_mean_free_path_along_best_axis_1e-16_ohm_m2": 9.14, "resistivity_times_mean_free_path_along_worst_axis_1e-16_ohm_m2": 15.3}, "structure": {"cell": {"a": 3.35, "c": 16.599}, "sites": [["Ca", "1a", 0, 0, 0], ["Mg", "2g", 0, 0, 0.2147], ["Mg", "2g", 0, 0, 0.4054], ["Au", "1d", 0.5, 0.5, 0.5], ["Au", "2h", 0.5, 0.5, 0.1227], ["Au", "2h", 0.5, 0.5, 0.3105]], "relaxed_in": "r²SCAN", "starting_structure": "a calculated one from the Alexandria database"}, "ground_state": {"method": "r²SCAN", "program": "dft", "energy_above_hull_meV_per_atom": 15, "magnetic_order": "none"}, "notes_on_the_results": {"notes": ["The plasma frequency is 7.95 eV in the ab plane and 5.81 along c, with a root mean square of 7.31. On their own k-mesh, these sums have 0.32 states per eV and atom at the Fermi level.", "The resistivity times λ is 9.14 × 10⁻¹⁶ Ω m² in the ab plane and 15.3 along c, with a harmonic mean of 10.6."]}, "run_times": {"this_property": ["r²SCAN single point with band energies (10 atoms, 288 k-points, bands at 56 k-points): 24 s on 4 vCPUs (AMD EPYC).", "r²SCAN single point with band energies, 9 runs (10 atoms, 288 k-points): from 13 s (bands at 128 k-points) to 28 s (bands at 905 k-points) on 16 vCPUs (AMD EPYC), summing to 3.0 min.", "BoltzTraP2, band interpolation and Boltzmann transport, 5 runs (10 atoms, 6 bands): from 10 s (56 irreducible k-points) to 30 s (1,810 irreducible k-points) on 4 vCPUs (AMD EPYC), summing to 74 s.", "Together these used 55 vCPU-minutes."]}}